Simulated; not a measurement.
{"film": "amorphous In–Ga–Zn oxide (In:Ga:Zn = 1:3:2)", "defect": "an oxygen vacancy", "method": "Plane-wave PAW DFT in VASP 6.6.1, with the potentials In_d, Ga_d_GW, Zn, O and H, at 450 eV, in a periodic amorphous cell of about 72 metal atoms, made self-consistent at the one k-point (¼, ¼, ¼). Each run begins with a rough one in PBEsol, which in a charged cell gives a BRMIX warning, as it starts from neutral atoms. Every run is a single point at a structure that r²SCAN relaxed in our DFT code, in a cell that a learned potential had quenched. A defect's structure is a minimum from a search about one site. It needn't be the lowest there, nor its charge the stable one. The cell has one defect for about 100 O, and a uniform background cancels any charge. Its O are matched to the perfect film's by the least movement, which also names any vacant site, and a distance from the defect is from the nearest of that site and its H. r²SCAN and LAK are meta-GGAs, and HSE06 is a screened hybrid. A shift is a core electron's binding energy, as XPS sees it, less its element's mean in the perfect cell. An initial-state shift has no hole, and is that of the depth of r²SCAN's 1s level, for the metals too. A shift with the hole comes from the cost in total energy of taking an electron from one atom's O 1s, In 3d, Ga 2p or Zn 2p shell and out of the cell, while the valence electrons relax, without spin, and the atoms and the other core electrons are held. That cost less the 1s level's depth is set against its mean over eight O, or two atoms of that metal, drawn at random from the perfect cell, and the difference is added to the initial-state shift. A defect's cell is aligned with the perfect one on the levels of the half of the atoms that lie furthest from the defect. The atoms described are any hydroxyl's O, the nearest metal to any H on metal and, where electrons are trapped, the nearby metal or pair of metals whose spheres gain most s electrons in r²SCAN. Beside an H, those must also match the metals that hold the electrons in our DFT code. If that leaves no O or no metal, the most changed one is added, which is that within 4 Å whose 1s level the defect moves most, up or down. In, Ga and Zn count as bonded to O within 2.65, 2.35 and 2.5 Å, and to H within 2.45, 2.2 and 2.25, and H to O within 1.3.", "film's_making": "The film is modelled by 8 cubic, periodic and stoichiometric cells of 168 atoms, with no surface and no hydrogen of their own. A learned potential cooled each from a melt, at 10 K/ps from 1,900 to 700 K, at no pressure. r²SCAN relaxed the cells to zero pressure, though a cube keeps a shear stress of about 1 GPa, and aged them: it put a vacancy (neutral, and +2) or a proton at each O, or a hydride beside each metal atom, relaxed, undid that and relaxed again, and kept any form that was over 0.04 eV lower with no O–O or metal–metal bond. A wider search can still find lower ones. A sputtered or ALD film isn't made so, and its structure may differ.", "known_errors": "An initial-state shift can have the wrong sign beside a defect: in our first 450 or so defects, r²SCAN's hole added 0.4 to 1.0 eV at a hydroxyl, and took 0.3 to 1.0 eV from a metal with trapped electrons, 0.2 ± 0.1 from a hydride's metal and 0.1 ± 0.2 from an O beside a vacancy. Beside a charged defect that was alone, with no free carriers, the shifts would be roughly 0.2 eV higher for each positive charge and lower for each negative one, which can be 100% of them, and that isn't added. The few drawn atoms leave the zero of the shifts with a hole unsure by about 0.04 eV, or 8% of a shift of 0.5 eV. In five defects' cells, a cutoff of 600 eV or four k-points moved r²SCAN's shifts by at most 0.01 eV, or 2% of their mean size. Between gases, such shifts were within about 5% of those of PySCF with all electrons, though each metal had only two or three gases. No larger cell was tried, and no second code has repeated a film.", "lab_check": "Against hydroxyls' measured O 1s shifts in eight crystalline hydroxides and oxyhydroxides, r²SCAN's were 14% (0.16 eV) off on average, mostly too small, which passes our bar of 25%. LAK's and HSE06's were 12% off. In amorphous InGaZnO₄, ZnGa₂O₄ and ZnAl₂O₄, seven separations of O 1s from a metal's line, less the same in that metal's own oxide, were 92% (0.23 eV) off in r²SCAN, which misses that bar, though the sources themselves scatter by 0.1 to 0.3 eV. The shifts of metal–metal bonds in GaSe and InSe had the right sign and were 33% too small, but are too few for a test. No shift at a vacancy or a hydride was checked.", "series": "XPS shifts: oxygen vacancies in amorphous In–Ga–Zn oxide (In:Ga:Zn = 1:3:2)", "cell": {"name": "cell 7, site 80", "atoms_with_no_defect": "In12 Ga36 Zn24 O96", "side_Å": 12.93, "film's_density_g/cm³": 5.48}, "charge": "0", "metals_about_the_vacant_site_in_the_perfect_film": "In2Ga", "atoms_within_4_Å_of_the_defect_or_described_below,_by_their_numbers_in_this_cell,_xyz_in_Å": "the vacant site: 0.00 0.00 0.00; In 8: 0.11 -1.15 -0.69; In 6: -0.20 1.73 -0.34; O 136: -1.79 -1.10 1.75; O 104: 0.83 -2.42 1.09; Ga 16: -0.16 -1.60 2.41; O 142: 1.46 1.94 -1.67; O 78: 2.00 -1.21 -1.89; O 85: -1.58 2.48 1.08; O 98: -0.97 -2.83 -1.19; O 123: -0.38 -0.31 -3.22; O 99: -1.56 2.05 -2.06; Zn 59: 1.31 0.56 -3.02; O 132: 3.10 0.99 0.81; O 114: 0.65 -0.31 3.35; O 105: 1.08 3.09 1.04; Zn 60: 3.34 -0.17 -0.86; Ga 35: -2.00 0.44 -2.80; O 152: -3.00 -0.77 -1.80; Zn 54: -0.23 2.68 2.59", "atoms": [{"line": "O 1s of atom 123", "is": "the most changed O within 4 Å", "neighbours_(and_how_many_O_each_metal_has)": "Ga at 1.84 Å (4 O), Zn at 1.90 Å (4 O), Zn at 1.91 Å (4 O)", "from_the_defect_Å": 3.25, "in_the_perfect_film": "Ga at 1.86 Å (4 O), Zn at 1.95 Å (4 O), Zn at 1.97 Å (4 O), In at 2.32 Å (6 O)", "moved_from_there_Å": 0.2, "initial-state_shift_in_r²SCAN_eV": -0.03, "of_which_the_change_from_the_perfect_film_eV": -0.49, "shift_with_the_hole_eV": {"r²SCAN": -0.09, "LAK": -0.12, "HSE06": -0.15}}, {"line": "In 3d of atom 8", "is": "a metal with a share of the trapped electrons", "neighbours": "O at 2.06, 2.24 and 2.30 Å; nearest metal In at 2.91 Å", "from_the_defect_Å": 1.34, "in_the_perfect_film": "O at 2.05, 2.07, 2.15, 2.26, 2.32 and 2.39 Å; nearest metal Ga at 2.98 Å", "moved_from_there_Å": 0.74, "s_electrons_gained_in_r²SCAN": 0.17, "initial-state_shift_in_r²SCAN_eV": 0.36, "of_which_the_change_from_the_perfect_film_eV": 0.45, "shift_with_the_hole_eV": {"r²SCAN": -0.22, "LAK": -0.19, "HSE06": -0.26}}, {"line": "In 3d of atom 6", "is": "a metal with a share of the trapped electrons", "neighbours": "O at 2.12, 2.14, 2.21 and 2.33 Å; nearest metal In at 2.91 Å", "from_the_defect_Å": 1.77, "in_the_perfect_film": "O at 2.07, 2.07, 2.09, 2.15 and 2.23 Å; nearest metal Zn at 3.08 Å", "moved_from_there_Å": 0.32, "s_electrons_gained_in_r²SCAN": 0.08, "initial-state_shift_in_r²SCAN_eV": 0.28, "of_which_the_change_from_the_perfect_film_eV": 0.47, "shift_with_the_hole_eV": {"r²SCAN": -0.24, "LAK": -0.26, "HSE06": -0.27}}], "other_atoms_within_4_Å": {"columns": "the atom (and its neighbours), its distance from the defect in Å, its initial-state shift in r²SCAN, and the change in that from the perfect film, in eV", "rows": ["O 136 (In2Ga) 2.73 -0.17 0.41", "O 104 (InGa2) 2.78 0.28 0.28", "Ga 16 (4 O) 2.89 0.09 0.45", "O 142 (InGaZn) 2.94 -0.24 -0.19", "O 78 (InGaZn2) 3.01 0.17 -0.08", "O 85 (InGaZn) 3.14 -0.32 0.13", "O 98 (InGaZn) 3.22 -0.53 0.04", "O 99 (InGa2) 3.30 -0.18 -0.22", "Zn 59 (4 O) 3.34 -0.27 -0.24", "O 132 (Ga2Zn) 3.35 -0.16 0.08", "O 114 (Ga2) 3.43 -0.34 0.02", "O 105 (In2GaZn) 3.43 0.09 -0.01", "Zn 60 (4 O) 3.45 -0.18 0.06", "Ga 35 (4 O) 3.47 -0.24 -0.19", "O 152 (Ga2Zn) 3.58 0.09 0.04", "Zn 54 (4 O) 3.73 0.12 0.10"]}, "initial-state_shifts_in_r²SCAN_of_the_cell's_95_O": {"mean_change_from_the_perfect_film_of_the_12_within_4_Å_eV": 0.0, "greatest_eV": {"here": 1.0, "at_the_same_sites_in_the_perfect_film": 0.91}, "number_over_+0.8_eV": {"here": 2, "at_the_same_sites_in_the_perfect_film": 1}}, "mean_seconds_for_one_hole_on_16_vCPUs,_with_the_last_two_starting_from_r²SCAN's_orbitals": {"the start in PBEsol": 341, "r²SCAN": 526, "LAK": 614, "HSE06": 3036}, "run_times": ["r²SCAN ground state, with core levels and field gradients, in VASP, 2 runs (167 to 168 atoms): 778 to 904 s each on 16 vCPUs (Intel Xeon).", "single points with a core hole in r²SCAN, then LAK, then HSE06, in VASP, 3 runs (167 atoms): 3,087 to 5,697 s each on 16 vCPUs (AMD EPYC, Intel Xeon).", "LAK ground state, with core levels and field gradients, in VASP (167 atoms): 1,133 s on 16 vCPUs (AMD EPYC).", "HSE06 ground state, with core levels and field gradients, in VASP (167 atoms): 3,560 s on 16 vCPUs (AMD EPYC)."]}